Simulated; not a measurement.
{"material": "amorphous SiO₂/largely crystalline HfO₂ with an oxide layer of 75% Na and 25% Tb", "family": "dipole layers between amorphous silica and largely crystalline hafnia", "design": {"dopant": "Na", "codopant": "Tb", "share": 25}, "added_cations_1e14_per_cm2": {"Na": 5.44, "Tb": 1.81}, "method": "Learned potentials made this structure. NEP89 quenched the two films, and PET-MAD relaxed them, and then, with every mass set to 25 u, melted the middle of the stack at 5000 K, held it at 3200 K for 4.5 ps, cooled it to 1400 K in 9 ps and then to 100 K, and relaxed it. r²SCAN in our DFT code at 500 eV (PAW, Γ point, dipole correction) then relaxed it for up to 12 steps, towards 0.12 eV/Å. Atoms tagged 0 stayed where the potentials put them, and those tagged 2 moved as one body. The undoped stacks' and crystalline oxides' values were calculated beforehand in our DFT code, with the same PAW files. A threshold shift is the vacuum step of a blank, which is the same stack with a layer of HfO₂, less this stack's. The learned potential is poor for open 4f shells, so it melted Y in place of Tb, and only the DFT relaxation tells the two apart. There Tb is trivalent, with its 4f electrons held in the core, so their levels are left out of the gap.", "check_against_measurements": "This method missed its check: for six elements, differences between mean shifts were 0.32 V off, where 0.25 was allowed and predicting no change gives 0.44. That supports a large change's direction, and not its size. The other quantities are unchecked. No measured shift was compared for Na. No measured shift was compared for Tb.", "limits": "There is no silicon channel, gate metal or fixed charge, and the layer was put at the interface by hand. The potentials have no explicit long-range electrostatics. PET-MAD's energies favour large dipoles more than r²SCAN's do, so it probably exaggerates differences between layers. The slab's free faces can set its gap. The melt's height is fixed by an assumed volume for each oxide, which the added thickness mostly repeats.", "note": "This is one small glass. Its step scatters from glass to glass by 0.6 to 1.2 V, depending on the layer, so only the mean of many is a prediction. A state's shares are as our DFT code divides it among the atoms, and another division would give other shares.", "caution": "Some of these results are doubtful; see the notes after them.", "zero_of_the_shifts": "The blank only adds HfO₂ to HfO₂, which should shift nothing, yet its vacuum step lies 0.26 ± 0.05 V from that of the stack with no layer, for an unknown cause. So the zero of these shifts is unsure by about that much, and those from the blank were mostly more negative than the measured ones.", "threshold_shift_of_all_cells_V": {"mean": -1.317, "standard_error": 0.083, "cells": 126, "mean_from_the_stack_with_no_layer": -1.059}, "r2SCAN": {"vacuum_step_hafnia_less_silica_eV": 1.59, "slab_gap_eV": 2.589, "highest_filled_state_shares": {"O": 0.96, "Si": 0.0, "Hf": 0.04, "Na": 0.0, "Tb": 0.0}, "lowest_empty_state_shares": {"O": 0.68, "Si": 0.28, "Hf": 0.0, "Na": 0.04, "Tb": 0.0}, "threshold_shift_V": -3.012, "largest_force_left_eV_per_angstrom": 0.117, "dopants": {"Na": {"effective_coordination_number": 4.85, "oxygen_bond_angstrom": 2.422, "share_of_its_oxygens_on_Si": 0.61, "share_of_its_oxygens_on_Hf": 0.58}, "Tb": {"effective_coordination_number": 5.8, "oxygen_bond_angstrom": 2.262, "share_of_its_oxygens_on_Si": 0.67, "share_of_its_oxygens_on_Hf": 0.5}}, "Si_O_Si_bridges": 41, "oxygens_on_one_Si": 14, "O_O_bonds": 0}, "structure_from_the_learned_potentials": {"cell_angstrom": [10.5, 10.5, 29.0], "elements": "O O Si O O O O O O Si Si O Si Si Si O O O Si O O O Si O O O Si Si O O Si O O O Si O Si O O Si O O O O O Si O Si O Si Si O O Si Si Si O O O O O Si O O O O Si Si O O O O Hf Hf O Hf O O Hf O Hf O O Hf Hf O Hf O Hf O O O O O O Hf O O O O O Hf O Hf O O Hf Hf O O Hf O O O O O O O O O Hf O O O O Hf O O Hf Hf Hf O O Hf O Hf Hf O O O O O Hf O O O Na O O Na Na Na O O Na Na Tb Tb", "tags": "10000100011111010100010000011110100100011101110110011100100100010010101011121212111122212122221111112211112121212221212212112212111122222222112211111111111111", "positions_angstrom": [[5.255, 4.242, 10.425], [2.27, 1.735, 8.67], [4.449, 5.534, 6.472], [8.019, 7.15, 5.48], [8.524, 3.012, 6.704], [0.564, 4.534, 10.764], [5.318, 6.712, 5.731], [0.569, 9.319, 8.92], [6.514, 10.289, 7.97], [3.131, 0.881, 9.792], [1.142, 7.777, 12.476], [5.666, 8.754, 9.91], [0.632, 4.573, 16.482], [3.012, 9.13, 13.172], [6.81, 8.898, 8.787], [0.198, 2.954, 16.428], [5.598, 1.404, 6.107], [8.323, 9.048, 9.442], [6.651, 0.181, 6.372], [6.735, 7.722, 7.677], [9.37, 0.597, 8.123], [7.295, 1.846, 12.535], [8.494, 4.187, 7.817], [1.124, 5.967, 8.595], [9.398, 8.479, 7.17], [2.342, 7.92, 7.448], [1.857, 1.486, 7.082], [9.855, 3.455, 10.485], [4.739, 0.776, 10.188], [10.287, 7.392, 13.134], [8.16, 3.222, 12.886], [7.057, 4.287, 8.517], [3.339, 3.706, 12.198], [2.818, 5.676, 6.378], [5.484, 4.293, 8.862], [1.922, 2.003, 13.639], [4.62, 2.615, 6.605], [8.17, 0.663, 5.935], [8.886, 5.684, 7.4], [5.219, 9.947, 11.026], [2.584, 7.512, 13.267], [4.938, 5.964, 12.315], [1.88, 10.378, 6.85], [4.069, 9.223, 11.891], [7.805, 6.8, 13.809], [1.432, 5.745, 10.193], [4.791, 5.529, 8.067], [3.14, 2.137, 12.567], [6.618, 10.102, 11.728], [1.972, 9.331, 8.083], [1.638, 6.504, 7.129], [8.534, 3.879, 11.37], [4.486, 1.451, 12.997], [4.153, 4.864, 11.464], [9.27, 1.555, 6.8], [6.573, 7.714, 6.058], [1.192, 7.179, 10.938], [0.367, 1.914, 6.523], [4.869, 4.063, 5.872], [8.889, 10.186, 12.705], [4.868, 2.918, 8.206], [9.285, 6.987, 6.518], [3.149, 9.836, 9.075], [7.208, 4.2, 13.741], [9.59, 3.572, 8.845], [6.321, 9.27, 5.585], [7.44, 0.276, 13.01], [9.541, 9.507, 8.426], [2.482, 1.342, 11.206], [3.066, 2.214, 6.285], [3.036, 5.539, 10.431], [0.346, 6.641, 6.127], [4.307, 3.851, 16.57], [8.324, 9.763, 19.336], [9.938, 0.541, 19.854], [3.189, 0.749, 21.983], [6.838, 0.625, 19.725], [8.439, 9.84, 21.504], [6.569, 1.727, 17.99], [6.687, 7.435, 23.518], [10.028, 1.85, 18.347], [8.639, 0.236, 17.58], [9.737, 8.377, 18.532], [8.628, 6.569, 18.521], [10.188, 5.996, 21.994], [3.185, 4.622, 23.468], [8.442, 3.332, 23.091], [6.899, 5.867, 19.68], [4.94, 8.583, 23.089], [4.747, 5.553, 17.547], [1.44, 7.112, 21.702], [4.937, 1.867, 21.698], [4.939, 7.114, 21.7], [3.186, 9.873, 23.451], [6.744, 10.351, 14.38], [10.212, 9.515, 16.537], [10.388, 5.232, 17.767], [2.195, 4.613, 16.978], [5.949, 2.622, 16.205], [1.506, 9.428, 12.42], [10.187, 7.434, 23.517], [3.189, 5.996, 21.995], [0.528, 7.856, 15.976], [1.274, 4.88, 19.338], [5.172, 3.132, 18.644], [7.243, 8.271, 18.283], [6.688, 5.999, 21.992], [6.04, 5.909, 14.039], [10.192, 2.182, 23.511], [4.59, 4.814, 14.93], [8.439, 8.586, 23.089], [8.597, 8.757, 15.617], [8.444, 4.591, 21.512], [1.443, 1.866, 21.692], [1.434, 9.838, 21.504], [8.251, 2.772, 18.061], [6.691, 9.878, 23.461], [3.3, 2.05, 16.139], [4.944, 9.839, 21.505], [10.193, 4.624, 23.469], [1.442, 1.57, 15.668], [3.189, 2.179, 23.518], [5.609, 7.506, 15.329], [8.27, 6.247, 16.629], [4.934, 4.588, 21.512], [4.938, 3.332, 23.093], [5.86, 10.48, 16.955], [6.689, 4.625, 23.463], [5.114, 5.01, 19.348], [6.746, 8.77, 16.331], [9.447, 6.881, 14.996], [10.257, 6.084, 19.938], [8.437, 7.115, 21.7], [10.191, 0.747, 21.985], [6.689, 2.185, 23.514], [1.439, 8.582, 23.089], [6.689, 0.749, 21.986], [3.191, 7.432, 23.52], [10.188, 9.876, 23.46], [8.44, 1.866, 21.698], [0.285, 0.142, 14.906], [3.151, 5.652, 19.822], [1.441, 3.331, 23.09], [1.439, 4.587, 21.509], [9.472, 2.66, 13.61], [10.131, 1.924, 10.784], [8.225, 3.65, 15.832], [0.893, 0.555, 17.382], [0.85, 3.021, 19.224], [3.743, 7.632, 10.131], [7.717, 1.458, 10.264], [3.236, 6.877, 15.704], [0.106, 5.204, 15.12], [3.368, 9.836, 14.519], [1.11, 8.456, 19.761], [8.392, 8.062, 12.074], [4.943, 0.912, 15.074], [0.109, 0.95, 12.706]]}, "structure_after_r2SCAN": {"cell_angstrom": [10.5, 10.5, 29.0], "elements": "O O Si O O O O O O Si Si O Si Si Si O O O Si O O O Si O O O Si Si O O Si O O O Si O Si O O Si O O O O O Si O Si O Si Si O O Si Si Si O O O O O Si O O O O Si Si O O O O Hf Hf O Hf O O Hf O Hf O O Hf Hf O Hf O Hf O O O O O O Hf O O O O O Hf O Hf O O Hf Hf O O Hf O O O O O O O O O Hf O O O O Hf O O Hf Hf Hf O O Hf O Hf Hf O O O O O Hf O O O Na O O Na Na Na O O Na Na Tb Tb", "tags": "10000100011111010100010000011110100100011101110110011100100100010010101011121212111122212122221111112211112121212221212212112212111122222222112211111111111111", "positions_angstrom": [[5.326, 4.205, 10.427], [2.27, 1.735, 8.67], [4.449, 5.534, 6.472], [8.019, 7.15, 5.48], [8.524, 3.012, 6.704], [0.547, 4.65, 10.766], [5.318, 6.712, 5.731], [0.569, 9.319, 8.92], [6.514, 10.289, 7.97], [3.155, 0.878, 9.763], [1.339, 7.835, 12.452], [5.658, 8.776, 9.903], [0.969, 4.391, 16.296], [3.127, 9.259, 13.215], [6.81, 8.898, 8.787], [0.7, 2.737, 16.245], [5.598, 1.404, 6.107], [8.329, 9.034, 9.423], [6.651, 0.181, 6.372], [6.735, 7.722, 7.677], [9.37, 0.597, 8.123], [7.399, 1.81, 12.625], [8.494, 4.187, 7.817], [1.124, 5.967, 8.595], [9.398, 8.479, 7.17], [2.342, 7.92, 7.448], [1.857, 1.486, 7.082], [9.916, 3.496, 10.474], [4.765, 0.806, 10.094], [10.484, 7.359, 13.034], [8.238, 3.219, 12.867], [7.057, 4.287, 8.517], [3.447, 3.712, 12.23], [2.818, 5.676, 6.378], [5.484, 4.293, 8.862], [2.13, 1.978, 13.632], [4.62, 2.615, 6.605], [8.17, 0.663, 5.935], [8.886, 5.684, 7.4], [5.296, 10.05, 10.994], [2.767, 7.629, 13.294], [4.993, 6.024, 12.209], [1.88, 10.378, 6.85], [4.255, 9.33, 11.996], [8.006, 6.709, 13.687], [1.517, 5.773, 10.178], [4.791, 5.529, 8.067], [3.288, 2.126, 12.521], [6.772, 10.226, 11.506], [1.972, 9.331, 8.083], [1.638, 6.504, 7.129], [8.556, 3.826, 11.324], [4.654, 1.41, 12.825], [4.227, 4.844, 11.444], [9.27, 1.555, 6.8], [6.573, 7.714, 6.058], [1.458, 7.235, 10.91], [0.367, 1.914, 6.523], [4.869, 4.063, 5.872], [9.065, 10.201, 12.446], [4.868, 2.918, 8.206], [9.285, 6.987, 6.518], [3.149, 9.836, 9.075], [7.287, 4.198, 13.683], [9.59, 3.572, 8.845], [6.321, 9.27, 5.585], [7.613, 0.203, 12.857], [9.541, 9.507, 8.426], [2.554, 1.377, 11.181], [3.066, 2.214, 6.285], [3.099, 5.435, 10.368], [0.346, 6.641, 6.127], [4.633, 3.815, 16.452], [8.636, 9.701, 19.18], [10.253, 0.462, 19.654], [3.515, 0.678, 21.791], [7.153, 0.564, 19.527], [8.765, 9.77, 21.312], [6.941, 1.683, 17.833], [7.014, 7.364, 23.325], [10.408, 1.755, 18.154], [8.94, 0.166, 17.395], [10.018, 8.298, 18.347], [8.934, 6.464, 18.388], [10.515, 5.925, 21.802], [3.511, 4.551, 23.276], [8.768, 3.261, 22.898], [7.228, 5.805, 19.493], [5.266, 8.512, 22.896], [5.067, 5.526, 17.388], [1.766, 7.042, 21.51], [5.264, 1.796, 21.505], [5.266, 7.044, 21.507], [3.513, 9.802, 23.259], [6.92, 10.111, 14.155], [10.436, 9.385, 16.405], [10.675, 5.003, 17.581], [2.531, 4.581, 16.789], [6.324, 2.621, 16.032], [1.662, 9.487, 12.378], [10.514, 7.364, 23.325], [3.515, 5.925, 21.802], [0.76, 7.727, 15.801], [1.596, 4.782, 19.159], [5.54, 3.102, 18.471], [7.533, 8.202, 18.122], [7.014, 5.928, 21.799], [6.186, 5.944, 13.932], [10.519, 2.111, 23.318], [4.795, 4.769, 14.78], [8.765, 8.515, 22.897], [8.818, 8.622, 15.476], [8.77, 4.52, 21.319], [1.769, 1.795, 21.5], [1.761, 9.767, 21.312], [8.633, 2.698, 17.893], [7.017, 9.807, 23.268], [3.692, 1.994, 16.078], [5.27, 9.768, 21.313], [10.52, 4.554, 23.276], [1.922, 1.228, 15.612], [3.515, 2.108, 23.325], [5.768, 7.49, 15.215], [8.533, 6.09, 16.5], [5.261, 4.518, 21.319], [5.264, 3.261, 22.9], [6.179, 10.464, 16.766], [7.016, 4.554, 23.27], [5.432, 4.962, 19.196], [6.988, 8.706, 16.217], [9.677, 6.735, 14.899], [10.582, 6.016, 19.721], [8.764, 7.044, 21.508], [10.517, 0.676, 21.792], [7.015, 2.114, 23.321], [1.765, 8.511, 22.896], [7.015, 0.678, 21.793], [3.518, 7.362, 23.328], [10.514, 9.805, 23.267], [8.766, 1.795, 21.505], [0.46, 0.072, 14.798], [3.462, 5.573, 19.618], [1.768, 3.26, 22.898], [1.765, 4.516, 21.317], [9.585, 2.722, 13.562], [10.297, 1.986, 10.744], [8.525, 3.713, 15.764], [1.25, 0.3, 17.279], [1.223, 2.905, 19.039], [3.944, 7.534, 10.632], [8.029, 1.379, 10.297], [3.451, 6.686, 15.75], [0.36, 5.052, 14.971], [3.382, 10.065, 14.55], [1.421, 8.413, 19.57], [8.601, 8.024, 12.037], [5.338, 0.982, 14.926], [0.258, 1.044, 12.73]]}, "notes_on_the_results": {"known_limit": "Where our DFT code holds a lanthanide's 4f shell in the core, it uses pslibrary's PAW files with an added f projector. That projector was set by agreement with VASP, so a repeat in VASP isn't wholly independent. "}, "run_times": ["melt and quench of 2 cells with the learned potential PET-MAD, 64 runs (158 atoms): 2,491 to 6,196 s each on 4 vCPUs (AMD EPYC, Intel Xeon).", "r²SCAN relaxation in our DFT code, 127 runs (158 atoms): 100 to 1,220 s each on 16 vCPUs (AMD EPYC, Intel Xeon).", "HSE06 single point in our DFT code, 4 runs (158 atoms): 748 to 918 s each on 16 vCPUs (Intel Xeon)."]}